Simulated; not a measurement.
{"formula": "ZnSiP2", "space_group": "I-42d", "property": "point defect", "of": {"defect": "C on P's site"}, "method": {"name": "HSE06 supercell at one k-point, with the atoms held where r²SCAN left them after a search in PBEsol, and corrected for its size", "program": "VASP 6.6.1, with our DFT code for the band gap and the permittivities, and pydefect 0.10.1 for the correction", "known_error": "Only two deep acceptors' levels were checked, which were 0.06 and 0.13 eV deeper than measured."}, "notes": ["Charges from +1 to −1 were calculated, in a supercell of 48 atoms whose images lie 10.0 Å apart. There, at one mean-value k-point, away from Γ, VASP relaxed eight defect structures with PBEsol, and then, with r²SCAN, the best at each charge that the defect held. A relaxation stops, often at its first step in the second functional, once it is predicted to gain under 4 meV more in the first or 8 meV in the second, and that gain is counted. One that runs out of steps may have up to 50 meV left. The size correction (after Kumagai and Oba) uses a static permittivity of 11.2 to 11.3 by axis.", "Only the nearest neighbours are listed, so longer bonds may be left out.", "A shallow level's depth isn't the hybrid's own, since the model takes its mass and permittivity from the study in r²SCAN.", "The remaining notes are on the crystal's structure and ground state.", "The gap in r²SCAN is typically 20 to 30% too narrow, by our tests."], "caution": "Some of these results are doubtful; see the notes after them.", "values": {"host_band_gap_eV": 1.99, "stable_charges": [0, -1], "transition_levels": [{"charges": "0/-1", "above_valence_band_eV": 0.04, "below_conduction_band_eV": 1.94, "kind": "shallow acceptor"}]}, "structure": {"cell": {"a": 5.378, "c": 10.466}, "sites": [["Zn", "4a", 0, 0, 0], ["Si", "4b", 0, 0, 0.5], ["P", "8d", 0.2668, 0.25, 0.125]], "relaxed_in": "r²SCAN", "starting_structure": "a calculated one from the Open Quantum Materials Database"}, "ground_state": {"method": "r²SCAN", "program": "our DFT code", "energy_above_hull_meV_per_atom": 0, "magnetic_order": "none"}, "notes_on_the_results": {"notes": ["VASP then ran HSE06 on two of the defect's structures and on the perfect cell, with the atoms held. Those are the states that were stable in r²SCAN or might become so, and the hybrid hasn't tested any other charge. The valence-band top is the perfect cell's highest level, moved by r²SCAN's step from its k-point to the true top, and the gap of 2.0 eV is HSE06's by our DFT code.", "As the Fermi level rises through the gap, the defect's charge goes from 0 to −1. (0/−1) is shallow: no deeper state of its hole was found, and a hydrogen-like model with a calculated band mass of 0.42 free-electron masses binds it by roughly 0.045 eV. No positive state was found to be stable in the gap.", "Counting from the valence-band top, the study from r²SCAN's energies, in the same gap, has (0/−1) shallow, about 0.045 eV from the valence-band top by a hydrogen-like model.", "At a charge of −1, it has 2 Si at 1.86 Å and 2 Zn at 2.09 Å, where P had 2 Si at 2.26 Å and 2 Zn at 2.36 Å.", "In HSE06 some of the charge is in a band at a charge of 0, so that state is left out.", "These further numbers aren't settled. A state at a charge of 0 isn't counted, since some of the charge is in a band. If it is counted, then by HSE06's own states, at 0 and −1, (0/−1) lies 0.09 eV above the valence-band top. The energy of so spread a hole depends on the cell. At its one k-point, the perfect crystal's highest filled level lies 0.28 eV below the valence-band top, and the hole gains up to 0.14 eV by exchange with itself."]}, "run_times": {"this_property": ["Our DFT code, r²SCAN single point (8 atoms, 75 k-points): 4 s on 4 vCPUs (AMD EPYC).", "Our DFT code, HSE06 single point with band energies (8 atoms, 75 k-points, bands at 2 k-points): 25 s on 16 vCPUs (AMD EPYC).", "Our DFT code, r²SCAN single point with band energies (8 atoms, 147 k-points, bands at 4 k-points): 4 s on 4 vCPUs (AMD EPYC).", "Our DFT code, r²SCAN DFPT Γ-point phonons, permittivity and Born charges with their ground state (8 atoms, 5×5×5 k-mesh, further k-points of its own for the field's response): 18 s on 16 vCPUs (AMD EPYC).", "pydefect, finite-size charge corrections, 8 runs: 2 to 3 s each on 4 vCPUs (AMD EPYC), summing to 19 s.", "Its runs, timed or not, include those on the perfect crystal, and the semilocal search for the defect's structures."]}}